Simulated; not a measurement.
{"formula": "Li13Sn5", "space_group": "P-3m1", "property": "relaxed structure and formation energy", "method": {"name": "r²SCAN", "program": "dft", "known_error": "On alloys and other crystals with few anions or none in our tests, it missed measured formation enthalpies by 0.05 eV per atom and volumes by 1.5% on average. Its competing phases and elements may have used one too. Put on one zero, their energies agreed within 0.13 meV per atom in nine of ten, but about one magnetic run in fifty ended in another state."}, "notes": ["A learned potential took the relaxation's first steps, and DFT finished it. No distortion of lower symmetry was looked for, except any that an order of spins or orbitals brings, so the crystal may be unstable against one.", "The values with spin–orbit coupling rest on a further run, with no atom moved. All the others leave it out.", "The hull is built from a list of measured and predicted phases of these elements, in the same method. Most of those were relaxed by a learned potential and then loosely by DFT, which in a few left the potential's cell as it was.", "The states at the Fermi level are averaged over about 0.1 eV.", "A label such as Li1 counts that element's sites, in the structure's order.", "The formation energy is relative to bcc Li and grey Sn.", "Our list of phases has no other structure of this formula, so none was compared.", "r²SCAN puts grey tin, the reference for Sn, about 0.1 eV per atom too far below white tin, the metal (against the real difference in Mehl et al., arXiv:2010.07168). So a metal's formation energy can be about 0.1 eV too high for each Sn atom, as our fit to measured intermetallics also finds, with a wide scatter. That changes its energy above the hull only where elemental Sn is a competing phase."], "structure": {"cell": {"a": 4.684, "c": 17.044}, "sites": [["Li", "1a", 0, 0, 0], ["Li", "2c", 0, 0, 0.1723], ["Li", "2c", 0, 0, 0.337], ["Li", "2d", "1/3", "2/3", 0.0534], ["Li", "2d", "1/3", "2/3", 0.2171], ["Li", "2d", "1/3", "2/3", 0.3891], ["Li", "2d", "1/3", "2/3", 0.5541], ["Sn", "1b", 0, 0, 0.5], ["Sn", "2d", "1/3", "2/3", 0.7226], ["Sn", "2d", "1/3", "2/3", 0.8913]], "relaxed_in": "r²SCAN", "before_relaxation": {"source": "a measured one from the Crystallography Open Database", "space_group": "P-3m1", "cell": {"a": 4.7, "c": 17.12}, "sites": [["Li", "1a", 0, 0, 0], ["Li", "2c", 0, 0, 0.168], ["Li", "2c", 0, 0, 0.336], ["Li", "2d", "1/3", "2/3", 0.055], ["Li", "2d", "1/3", "2/3", 0.216], ["Li", "2d", "1/3", "2/3", 0.383], ["Li", "2d", "1/3", "2/3", 0.557], ["Sn", "1b", 0, 0, 0.5], ["Sn", "2d", "1/3", "2/3", 0.7236], ["Sn", "2d", "1/3", "2/3", 0.8909]]}}, "values": {"formation_energy_eV_per_atom": -0.439, "energy_above_hull_meV_per_atom": 0, "cohesive_energy_eV_per_atom": 2.48, "band_gap_eV": 0.0, "states_at_fermi_level_per_eV_per_atom": 0.17, "unenhanced_sommerfeld_coefficient_mJ_per_K2_per_mol_of_atoms": 0.4, "density_g_per_cm3": 3.51, "volume_Å3_per_atom": 17.99, "magnetic_order": "none", "formation_energy_with_spin_orbit_eV_per_atom": -0.441, "band_gap_with_spin_orbit_eV": 0.0, "states_at_fermi_level_with_spin_orbit_per_eV_per_atom": 0.17, "dimensions_of_bonding": 3, "is_polar": false, "nearest_neighbours_Å": {"Li–Sn": 2.76, "Li–Li": 2.79}, "neighbours": {"Li1 and Li6": "8 Li at 2.81 to 2.94 Å and 6 Sn at 3.28 to 3.31 Å", "Li2": "5 Li (4 at 2.81 and 1 at 2.94 Å) and 6 Sn (3 at 2.91 and 3 at 3.24 Å)", "Li3 and Li4": "4 Sn at 2.76 to 2.89 Å and 7 Li (4 at 2.79 to 2.85 and 3 at 3.26 to 3.28 Å)", "Li5": "5 Li (1 at 2.79, 3 at 2.81 and 1 at 2.93 Å) and 6 Sn (3 at 2.89 and 3 at 3.28 Å)", "Li7": "10 Li (4 at 2.81 to 2.87 and 6 at 3.27 to 3.28 Å) and 4 Sn (3 at 2.86 and 1 at 2.87 Å)", "Sn1": "14 Li (2 at 2.78, 6 at 2.86 and 6 at 3.30 Å)", "Sn2 and Sn3": "13 Li (7 at 2.76 to 2.91 and 6 at 3.24 to 3.31 Å) and 1 Sn at 2.88 Å"}, "lowest_mixture_of_other_formulas": [{"formula": "Li8Sn3", "space_group": "R-3m", "share_of_atoms": 0.611, "formation_energy_eV_per_atom": -0.439, "structure_is_by_analogy": true}, {"formula": "Li5Sn2", "space_group": "R-3m", "share_of_atoms": 0.389, "formation_energy_eV_per_atom": -0.436, "structure_is_from": "the Materials Project"}], "energy_above_that_mixture_meV_per_atom": -1}, "measured": ["Measured at an unlisted temperature: a = 4.700 Å and c = 17.120 Å (Zeitschrift für Naturforschung B 30, 316, 1975; COD 7221116). The relaxed volume is 1.1% smaller. In the measured cell, the relaxed fractional coordinates put every atom within 0.11 Å of its measured place.", "The measured standard entropy is 28.69 J/(K·mol of atoms), at 298 K, from the measured heat capacity (Taubert, thesis, 2017).", "Measured: density 3.46 g/cm³.", "Measured: volume 18.20 Å³/atom (diffraction)."], "notes_on_the_results": {"notes": ["The relaxed crystal is itself among the listed phases, one from the Materials Project, and the Materials Project or the COD lists a sample in its space group.", "No moments survive from a start with parallel spins."]}, "run_times": {"relaxation_and_ground_state": ["r²SCAN single point, 2 runs (18 atoms): 14 s (36 k-points, spin-polarised) and 17 s (144 k-points, light settings) on 4 vCPUs.", "r²SCAN single point, 2 runs (18 atoms): 7 s (144 k-points, spin-polarised, light settings) and 8 s (324 k-points) on 16 vCPUs (AMD EPYC).", "r²SCAN relaxation (18 atoms, 144 k-points, 5 steps): 9 s on 16 vCPUs (AMD EPYC).", "r²SCAN single point with band energies (18 atoms, 225 k-points, bands at 95 k-points): 11 s on 16 vCPUs (AMD EPYC).", "r²SCAN single point with density of states (18 atoms, 72 k-points, 576-point k-mesh for the density of states): 7 s on 16 vCPUs (AMD EPYC).", "r²SCAN+SOC single point with density of states (18 atoms, 72 k-points, 576-point k-mesh for the density of states): 19 s on 16 vCPUs (AMD EPYC).", "Together these used 18 vCPU-minutes."]}}